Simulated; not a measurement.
{"formula": "Sb2C4O5F12", "space_group": "C2/c", "property": "Bader charges", "method": {"name": "r²SCAN+rVV10, with Bader's analysis of the density", "program": "our DFT code", "known_error": "In our tests on over 100 crystals, our DFT code's and VASP's mean charges of an element differed by 0.01 e in the median, and by about 0.3 e at most, in perchlorates, where our DFT code's match a calculation with all the electrons."}, "notes": ["Sites are numbered by element in the order of the structure's list, and are given only where an element's atoms differ by 0.05 e or more.", "A Bader charge is not an oxidation state: in a salt it's usually smaller, and in an alloy it also counts how the atoms share the space.", "Our own script averages the atoms' charges, and gives any maximum of the density on a bond between two like atoms of a non-metal or metalloid to those atoms.", "The values leave out spin–orbit coupling.", "The remaining notes are on the crystal's structure and ground state.", "In a crystal of molecules, the gap in r²SCAN+rVV10 was typically 35 to 45% narrower than by G₀W₀ in our tests."], "values": {"mean_charges_e": {"Sb": 3.28, "C": 1.91, "O": -1.22, "F": -0.67}, "charges_of_unlike_sites_e": {"C1": 1.79, "C2": 2.02, "F1": -0.69, "F2": -0.68, "F3": -0.65, "F4": -0.7, "F5": -0.66, "F6": -0.65}, "mean_basin_volumes_Å3": {"Sb": 8.7, "C": 3.5, "O": 14.2, "F": 15.4}}, "structure": {"cell": {"a": 12.261, "b": 13.431, "c": 9.004, "beta": 123.08}, "sites": [["Sb", "8f", 0.0293, 0.1872, 0.4602], ["C", "8f", 0.1755, 0.0614, 0.3371], ["C", "8f", 0.2031, 0.4926, 0.0797], ["O", "4e", 0, 0.2492, 0.25], ["O", "8f", 0.1354, 0.0983, 0.1879], ["O", "8f", 0.1322, 0.0731, 0.4343], ["F", "8f", 0.0539, 0.1065, 0.646], ["F", "8f", 0.0684, 0.2786, 0.0054], ["F", "8f", 0.1007, 0.454, 0.4572], ["F", "8f", 0.189, 0.2518, 0.6082], ["F", "8f", 0.1805, 0.461, 0.1995], ["F", "8f", 0.2199, 0.4163, 0.0015]], "relaxed_in": "r²SCAN+rVV10", "starting_structure": "a measured one from the Crystallography Open Database"}, "ground_state": {"method": "r²SCAN+rVV10", "program": "our DFT code", "energy_above_hull_meV_per_atom": 175, "magnetic_order": "none"}, "notes_on_the_results": {"notes": ["The basins leave out 7% of the cell, where the density is under 0.001 electrons per bohr³.", "The remaining notes are on the crystal's structure and ground state.", "Its volume ends 9% smaller than in the measured structure from which it began. The calculation leaves out thermal and zero-point expansion."]}, "run_times": {"this_property": ["Our DFT code, r²SCAN+rVV10 single point with Bader charges (46 atoms, 60 k-points): 49 s on 16 vCPUs (Intel Xeon)."]}}